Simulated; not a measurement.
{"formula": "Nb5VIr2", "space_group": "P-4m2", "property": "relaxed structure and formation energy", "method": {"name": "r²SCAN", "program": "our DFT code", "known_error": "On alloys and other crystals with few anions or none in our tests, it missed measured formation enthalpies by 0.05 eV per atom and volumes by 1.5% on average. Its competing phases and elements may have used any of our builds. Put on one zero, their energies agreed within 0.13 meV per atom in nine of ten, but about one magnetic run in fifty ended in another state."}, "notes": ["A learned potential took the relaxation's first steps, and DFT finished it. No distortion of lower symmetry was looked for, except any that an order of spins or orbitals brings, so the crystal may be unstable against one.", "The values with spin–orbit coupling rest on a further run, with no atom moved. All the others leave it out. In our tests on six compounds, our DFT code and VASP differed by 0.01 eV per atom on average in the coupling's effect on the formation energy.", "The hull is built from a list of measured and predicted phases of these elements, in the same method. Most of those were relaxed by a learned potential and then loosely by DFT, which in a few left the potential's cell as it was.", "In our tests the cohesive energies of 22 transition metals missed by 0.4 eV per atom on average, and a compound carries its elements' errors in proportion.", "The states at the Fermi level are averaged over about 0.1 eV.", "A label such as Nb1 counts that element's sites, in the structure's order.", "The formation energy is relative to bcc Nb, bcc V and fcc Ir.", "Our list of phases has no other structure of this formula, so none was compared."], "values": {"formation_energy_eV_per_atom": -0.467, "energy_above_hull_meV_per_atom": 33, "cohesive_energy_eV_per_atom": 6.85, "band_gap_eV": 0.0, "states_at_fermi_level_per_eV_per_atom": 0.56, "unenhanced_sommerfeld_coefficient_mJ_per_K2_per_mol_of_atoms": 1.31, "density_g_per_cm3": 11.32, "volume_Å3_per_atom": 16.5, "magnetic_order": "none", "formation_energy_with_spin_orbit_eV_per_atom": -0.478, "band_gap_with_spin_orbit_eV": 0.0, "states_at_fermi_level_with_spin_orbit_per_eV_per_atom": 0.57, "dimensions_of_bonding": 3, "is_polar": false, "nearest_neighbours_Å": {"Nb–V": 2.53, "Nb–Nb": 2.54, "Nb–Ir": 2.81}, "neighbours": {"Nb1": "2 V at 2.53 Å (180° apart), 4 Ir at 2.85 Å and 8 Nb at 3.13 Å", "Nb2": "8 Nb (2 at 2.54 to 2.56 and 6 at 3.09 to 3.14 Å), 4 Ir (1 at 2.81 and 3 at 2.86 Å) and 2 V at 3.11 Å", "V": "10 Nb (2 at 2.53 and 8 at 3.11 Å, the nearest two 180° apart) and 4 Ir at 2.85 Å", "Ir": "10 Nb (2 at 2.81, 2 at 2.85 and 6 at 2.86 Å) and 2 V at 2.85 Å [icosahedron]"}, "lowest_mixture_of_other_formulas": [{"formula": "Nb3Ir", "space_group": "Pm-3n", "share_of_atoms": 0.833, "formation_energy_eV_per_atom": -0.487, "structure_is_from": "the Materials Project"}, {"formula": "V3Ir", "space_group": "Pm-3n", "share_of_atoms": 0.167, "formation_energy_eV_per_atom": -0.563, "structure_is_from": "the Materials Project"}], "energy_above_that_mixture_meV_per_atom": 33}, "structure": {"cell": {"a": 5.105, "c": 5.066}, "sites": [["Nb", "1a", 0, 0, 0], ["Nb", "4k", 0.2488, 0.5, 0.2531], ["V", "1d", 0, 0, 0.5], ["Ir", "2g", 0, 0.5, 0.7483]], "relaxed_in": "r²SCAN", "before_relaxation": {"source": "a calculated one from the Open Quantum Materials Database", "space_group": "P-4m2", "cell": {"a": 5.135, "c": 5.077}, "sites": [["Nb", "1a", 0, 0, 0], ["Nb", "4k", 0.249, 0.5, 0.2527], ["V", "1d", 0, 0, 0.5], ["Ir", "2g", 0, 0.5, 0.7481]]}}, "notes_on_the_results": {"notes": ["No lower state came from starting with parallel or opposed spins."]}, "run_times": {"relaxation_and_ground_state": ["The learned potential PET-OMat, first guess at the structure, which DFT may not use (8 atoms): 6 s on 4 vCPUs (AMD EPYC).", "Our DFT code, r²SCAN single point, 10 runs: from 10 s (8 atoms, 250 k-points, light settings) to 57 s (16 atoms, 128 k-points, spin-polarised, light settings) on 4 vCPUs, summing to 4.9 min.", "Our DFT code, r²SCAN single point (16 atoms, 128 k-points, spin-polarised, light settings): 22 s on 16 vCPUs (AMD EPYC).", "Our DFT code, r²SCAN relaxation (8 atoms, 288 k-points, 4 steps): 19 s on 4 vCPUs (AMD EPYC).", "Our DFT code, r²SCAN single point with band energies (8 atoms, 320 k-points, bands at 168 k-points): 41 s on 4 vCPUs (Intel Xeon).", "Our DFT code, r²SCAN single point with density of states (8 atoms, 128 k-points, 1,024-point k-mesh for the density of states): 20 s on 4 vCPUs (Intel Xeon).", "Our DFT code, r²SCAN+SOC single point with density of states (8 atoms, 128 k-points, 1,024-point k-mesh for the density of states): 23 s on 16 vCPUs (AMD EPYC).", "Together these used 37 vCPU-minutes."]}}